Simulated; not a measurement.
{"formula": "Rb2TcCl6", "space_group": "I4/mmm", "property": "relaxed structure and formation energy", "method": {"name": "r²SCAN+rVV10", "program": "dft"}, "notes": ["The hull is built from a list of measured and predicted phases of these elements, in the same method. Most of those were relaxed by a learned potential and then loosely by DFT, which in a few left the potential's cell as it was.", "In our tests the cohesive energies of 22 transition metals missed by 0.4 eV per atom on average, and a compound carries its elements' errors in proportion.", "The density takes Tc's mass number as 98.", "A label such as Cl1 counts that element's sites, in the structure's order.", "The formation energy is relative to bcc Rb, hcp Tc and Cl₂ molecules.", "Our list of phases has no other structure of this formula, so none was compared.", "Technetium has no stable isotope, so this crystal is radioactive.", "Its gap is called direct or indirect in the zone of the magnetic cell, which is twice as large as the crystal's primitive cell and folds its bands.", "Without a U, the gap in r²SCAN+rVV10 of a compound with moments on an open d shell can be several times too narrow.", "r²SCAN+rVV10 can choose the wrong magnetic order, or give one to a crystal that really has none."], "structure": {"cell": {"a": 6.977, "c": 9.846}, "sites": [["Rb", "4d", 0, 0.5, 0.25], ["Tc", "2a", 0, 0, 0], ["Cl", "4e", 0, 0, 0.2398], ["Cl", "8h", 0.2393, 0.2393, 0]], "relaxed_in": "r²SCAN+rVV10", "before_relaxation": {"source": "a calculated one from the Open Quantum Materials Database", "space_group": "I4/m", "cell": {"a": 7.126, "c": 10.231}, "sites": [["Rb", "4d", 0, 0.5, 0.25], ["Tc", "2a", 0, 0, 0], ["Cl", "4e", 0, 0, 0.2328], ["Cl", "8h", 0.2178, 0.2522, 0]]}}, "values": {"formation_energy_eV_per_atom": -1.752, "energy_above_hull_meV_per_atom": 0, "cohesive_energy_eV_per_atom": 3.55, "band_gap_eV": 1.94, "gap_is_direct": false, "least_direct_gap_eV": 2.12, "density_g_per_cm3": 3.34, "volume_Å3_per_atom": 26.63, "magnetic_order": "antiferromagnetic", "kind_of_order_is_decided_in_this_method": true, "net_moment_μB_per_formula_unit": 0.0, "dimensions_of_bonding": 3, "is_polar": false, "nearest_neighbours_Å": {"Tc–Cl": 2.36, "Rb–Cl": 3.49}, "neighbours": {"Rb": "12 Cl at 3.49 Å [RbCl₁₂ cuboctahedron]", "Tc": "6 Cl at 2.36 Å [TcCl₆ octahedron]", "Cl1": "1 Tc at 2.36 Å and 4 Rb at 3.49 Å", "Cl2": "1 Tc at 2.36 Å and 4 Rb at 3.49 Å"}, "lowest_mixture_of_other_formulas": [{"formula": "TcCl4", "space_group": "Pbca", "share_of_atoms": 0.556, "formation_energy_eV_per_atom": -1.039, "structure_is_from": "the Materials Project"}, {"formula": "RbCl", "space_group": "Pm-3m", "share_of_atoms": 0.444, "formation_energy_eV_per_atom": -2.282, "structure_is_from": "the Materials Project"}], "energy_above_that_mixture_meV_per_atom": -160}, "notes_on_the_results": {"notes": ["DFT reaches this structure both by itself and after a learned potential has taken the relaxation's first steps. No distortion of lower symmetry was looked for, except any that an order of spins or orbitals brings, so the crystal may be unstable against one.", "The crystal's structure is within 0.1 Å of space group Fm-3m.", "The crystal's relaxation began in space group I4/m with 9 atoms in the primitive cell, and ended within 0.03 Å of the higher symmetry of space group I4/mmm.", "The RbCl in the mixture lies 5 meV per atom below its usual form, which is in space group Fm-3m (COD 9009736)."], "on_the_method": {"known_error": "On compounds with a large volume per atom in our tests, it missed measured formation enthalpies by 0.06 eV per atom and volumes by 1.7% on average. Its competing phases and elements may have used any of our builds. Put on one zero, their energies agreed within 0.13 meV per atom in nine of ten, but about one magnetic run in fifty ended in another state."}}, "run_times": {"relaxation_and_ground_state": ["The learned potential PET-MAD, first guess at the structure, which DFT may not use (9 atoms): 13 s on 4 vCPUs (AMD EPYC).", "r²SCAN+rVV10 single point, 4 runs (9 atoms, 4×4×4 k-mesh): from 8 s (light settings) to 20 s (spin-polarised) on 4 vCPUs (Intel Xeon), summing to 60 s.", "r²SCAN+rVV10 single point, 3 runs (18 atoms, spin-polarised): from 5 s to 16 s (both of those: 32 k-points, light settings) on 16 vCPUs (Intel Xeon), summing to 29 s.", "r²SCAN+rVV10 relaxation, 3 runs (spin-polarised): from 9 s (18 atoms, 36 k-points, 6 steps) to 19 s (9 atoms, 192 k-points, 2 steps) on 16 vCPUs, summing to 45 s.", "r²SCAN+rVV10 relaxation (9 atoms, 3×3×3 k-mesh, spin-polarised, 5 steps): 23 s on 4 vCPUs (Intel Xeon).", "r²SCAN+rVV10 single point with band energies, 2 runs (18 atoms, 96 k-points, spin-polarised): 19 s (bands at 13 k-points) and 21 s (bands at 34 k-points) on 16 vCPUs (Intel Xeon).", "Together these used 37 vCPU-minutes."]}}